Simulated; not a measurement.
{"property": "adsorption energy", "adsorbate": "F", "adsorbate_name": "fluorine atom", "adsorbate_formula": "F", "surface": "bare Cu(100)", "series": ["Adsorption of single atoms on bare Cu(100), changing the element", "Adsorption of the radicals CH3, NH2, OH and F on bare Cu(100), changing the element", "Adsorption of F on bare Cu, changing the face"], "definition": "The energy of the slab with one adsorbate, less those of the relaxed clean slab and the free adsorbate, so that a negative one means binding. It has no zero-point, thermal or spin–orbit term.", "method": "Plane-wave PAW DFT, with a dipole correction and Gaussian smearing of 0.2 eV, extrapolated to none. r²SCAN+rVV10 relaxed the slabs at a cutoff of 570 eV with a shifted 2×2 mesh, and their energies are single points with a shifted 4×4 mesh. rev-vdW-DF2, vdW-DF2 and RPBE each relaxed the lowest structure and its references again, with no search of its own (so a looser form may be lower in it) and with the slab scaled to its own lattice, at 510 eV (570 for vdW-DF2). The free adsorbate is in a box, at Γ with 0.01 eV of smearing. The DFT code's cutoffs are the middle of a smooth edge, and its single points have its search for lower electronic states. The slab's runs have no spin, and that with the adsorbate was tested for a magnetic state.", "slab": "The slab was cut from the bulk crystal, with 4 atomic layers. The lowest 2 are held at the bulk's places. Its cell has 64 Cu, and one adsorbate on one side, which is 0.99 per nm².", "search": "The learned potential PET-MAD with D3 and another learned potential proposed poses from 128 starts and 8 further moves. DFT took a few steps in 5 trials, and went on to relax 3. The search didn't look for reactions with the surface or for sites beneath it, which may lie lower. Starts were put in contact, so a barrier may lie between the gas and a structure here.", "known_errors": "Against 21 measured energies of atoms, CH₃, CO and NO on late transition metals, most at a higher coverage than ours, r²SCAN+rVV10 failed our check. It missed them by 0.55 eV on average (23% of their mean), always binding too strongly, and changes between like cases by 0.14 eV (38%). The other methods' errors in the energies were 20% in rev-vdW-DF2, 8% in vdW-DF2 and 8% in RPBE. For CO and NO alone r²SCAN+rVV10's error was 51%, and it put CO on another site on 4 of 5 metals where it is measured on top. None of those adsorbates had F. Against the RPA on its own structures, on Cu, Ru, Mo and TiN, r²SCAN+rVV10 bound molecules more strongly by 0.42 eV on average (44%, in 38 cases), and atoms and radicals by 0.45 eV (12%, in 17). rev-vdW-DF2 did so by 21% and 13%. In 70 random cases, two searches that were at least as thorough as this one differed by over 0.05 eV in five (by up to 1.2 eV, or about 50%), and in a sixth only one of them found a minimum with the molecule whole. So a lower structure is missed in a few per cent or more. In 25 cases, 1.3 to 2 times the area moved the energy by 0.02 eV on average (1%), and 0.19 at most. On ten metallic faces two more held layers moved CO's and O's energies by 0.06 eV on average (2%), and by 0.13 at most.", "adsorption_energy_eV": {"r²SCAN+rVV10": -4.21, "rev-vdW-DF2": -4.21, "vdW-DF2": -4.04, "RPBE": -3.81}, "the_same_from_half_of_F2_eV": {"r²SCAN+rVV10": -3.34, "rev-vdW-DF2": -3.03, "vdW-DF2": -3.13, "RPBE": -2.82}, "in_r²SCAN+rVV10": {"geometry": {"about": "A bond here is a distance within 0.4 Å of the sum of two covalent radii, or 0.3 Å with H.", "binding": "It is bonded to 2 Cu of the surface.", "bonds_to_the_surface": {"adsorbate F to surface Cu": {"ang": [1.94, 1.94], "bond_index_ICOBI": [0.16, 0.16]}}, "height_of_its_lowest_F_over_the_outermost_Cu_ang": 1.51, "largest_move_in_the_slab_but_for_H_ang": {"Cu": 0.13}, "shortest_distance_to_its_periodic_images_ang": 10.07}, "parts_of_the_energy_eV": {"straining_the_slab": 0.09, "joining_the_two_in_those_shapes": -4.3}, "rVV10's_term_within_the_whole_eV": -0.07, "bader_charges_e": {"net_on_the_adsorbate's_atoms": -0.72, "at_its_closest_bonds_before_and_after": {"surface Cu": [-0.02, 0.25]}}, "work_function_clean_and_covered_eV": [4.66, 4.92], "d_band_centre_of_the_clean_site_from_the_fermi_level_eV": {"Cu": -2.5}, "moments_muB": {"free_adsorbate": 1.0, "clean_slab": 0.0, "slab_with_the_adsorbate": 0.0, "of_which_on_the_adsorbate_by_hirshfeld": 0.0}, "vibrations": {"about": "Harmonic and unscaled. The slab is fixed but for atoms bonded to the adsorbate (unless 6.5 or more times as heavy as their partner), so some modes are partly the slab's. The zero-point change is with all of it fixed. The adsorbed list has only modes with over 12% of their kinetic energy on the adsorbate. Modes against the surface are rough, and those under 100 cm⁻¹ aren't listed.", "adsorbed_per_cm": [420], "change_of_zero_point_energy_on_adsorption_eV": 0.04}, "other_relaxed_structures": [{"binding": "It is bonded to 4 Cu of the surface.", "closest_bonds": ["adsorbate F to surface Cu, 2.18 Å", "adsorbate F to surface Cu, 2.18 Å"], "energy_from_the_same_zero_eV": -4.2}], "structure": {"about": "In Å, from the slab's nearest atom, with z along the outward normal.", "cell_ang": [[10.07, 0.0, 0.0], [0.0, 10.07, 0.0], [0.0, 0.0, 22.0]], "adsorbate": ["F -1.33 0.00 1.41"], "nearest_atoms_of_the_slab": ["Cu 0.00 0.00 0.00", "Cu -2.67 0.00 0.00", "Cu -0.06 -2.56 -0.12", "Cu -2.60 2.56 -0.12", "Cu -2.61 -2.56 -0.12", "Cu -0.06 2.56 -0.12", "Cu -1.33 -1.24 -1.82", "Cu -1.33 1.24 -1.82", "Cu 2.47 0.00 -0.11", "Cu -5.14 0.00 -0.11"]}}, "as_the_other_functionals_relaxed_it": {"rev-vdW-DF2": {"lattice_longer_by_percent": 1.3, "bond_from_its_F_to_Cu_ang": 1.97}, "vdW-DF2": {"lattice_longer_by_percent": 5.4, "bond_from_its_F_to_Cu_ang": 2.01}, "RPBE": {"lattice_longer_by_percent": 3.2, "bond_from_its_F_to_Cu_ang": 2.0}}, "orbital_levels_from_the_vacuum_eV": {"about": "An empty level within 1.2 eV of the vacuum is left out.", "r²SCAN+rVV10": {"free_adsorbate": {"highest_filled": -10.74, "lowest_empty": -8.07}}}, "runs_below": "They are those on the slab with its adsorbate, and any that ran out of memory. The references' had like inputs, and are left out with their warnings. The first steps were stopped after six on purpose, which the DFT code can call a failure.", "run_times": ["relaxations with a learned potential, and not DFT (65 atoms): 7 s on one shared H100.", "search for poses with the learned potential PET-MAD-S 1.6.0 and D3 (65 atoms): 351 s on 16 vCPUs (AMD EPYC).", "r²SCAN+rVV10 first steps from several poses in the DFT code, 2 runs (65 atoms): 191 to 870 s each on 8 vCPUs (AMD EPYC).", "r²SCAN+rVV10 relaxation (65 atoms): 130 s on 8 vCPUs (AMD EPYC).", "r²SCAN+rVV10 forces at displaced structures, for vibrations, in the DFT code (65 atoms): 1,199 s on 8 vCPUs (AMD EPYC).", "r²SCAN+rVV10 single point, 2 runs (65 atoms): 184 to 810 s each on 16 vCPUs (AMD EPYC).", "rev-vdW-DF2 relaxation (65 atoms): 77 s on 8 vCPUs (AMD EPYC).", "rev-vdW-DF2 single point (65 atoms): 51 s on 16 vCPUs (AMD EPYC).", "vdW-DF2 relaxation (65 atoms): 104 s on 8 vCPUs (AMD EPYC).", "vdW-DF2 single point (65 atoms): 58 s on 16 vCPUs (AMD EPYC).", "RPBE relaxation (65 atoms): 44 s on 8 vCPUs (AMD EPYC).", "RPBE single point (65 atoms): 57 s on 16 vCPUs (AMD EPYC)."]}